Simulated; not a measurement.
{"formula": "CuTiS2", "space_group": "R3m", "property": "Bader charges", "method": {"name": "r²SCAN, with Bader's analysis of the density", "program": "our DFT code", "known_error": "In our tests on over 100 crystals, our DFT code's and VASP's mean charges of an element differed by 0.01 e in the median, and by about 0.3 e at most, in perchlorates, where our DFT code's match a calculation with all the electrons."}, "notes": ["Sites are numbered by element in the order of the structure's list, and are given only where an element's atoms differ by 0.05 e or more.", "A Bader charge is not an oxidation state: in a salt it's usually smaller, and in an alloy it also counts how the atoms share the space.", "Our own script averages the atoms' charges, and gives any maximum of the density on a bond between two like atoms of a non-metal or metalloid to those atoms.", "Electrons between the atoms, as in an electride, count as an atom's unless the density has a maximum there.", "The remaining notes are on the crystal's structure and ground state.", "Without a U, r²SCAN can turn an insulating sulfide or selenide with moments into a metal, as r²SCAN did GaV₄S₈ in our tests, though most such metals had no gap in HSE06 either.", "r²SCAN can give a metal moments that are too large, or that the real one lacks, and can choose the wrong order."], "structure": {"cell": {"a": 3.416, "c": 19.369}, "sites": [["Cu", "3a", 0, 0, 0], ["Ti", "3a", 0, 0, 0.1452], ["S", "3a", 0, 0, 0.7311], ["S", "3a", 0, 0, 0.887]], "relaxed_in": "r²SCAN", "starting_structure": "a calculated one from the Alexandria database"}, "values": {"mean_charges_e": {"Cu": 0.55, "Ti": 1.62, "S": -1.09}, "charges_of_unlike_sites_e": {"S1": -1.12, "S2": -1.05}, "mean_basin_volumes_Å3": {"Cu": 13.0, "Ti": 10.0, "S": 21.1}}, "ground_state": {"method": "r²SCAN", "program": "our DFT code", "energy_above_hull_meV_per_atom": 86, "magnetic_order": "ferromagnetic"}, "run_times": {"this_property": ["Our DFT code, r²SCAN single point with Bader charges (4 atoms, 3,200 k-points, spin-polarised): 1.9 min on 4 vCPUs (AMD EPYC)."]}}